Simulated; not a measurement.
{"title": "On bare rutile GeO₂(110), BCl₃ converts the oxide: one Ge atom leaves with Cl ligands, and the rest of the reagent stays", "sort": "conversion", "process": "A model of a step in thermal atomic layer etching. Materials and reagents are varied systematically, so this pair needn't be a known or workable etch.", "surface": "bare rutile GeO₂(110). The reacting atom is one of the top Ge atoms, chosen for its low coordination. It starts with 5 O as neighbours.", "notation": "Each energy is that of its equation's right side less the left, so it's negative where energy is released. What isn't in square brackets is a gas.", "series": [{"series": "On oxides, BCl₃ converts the oxide: a metal atom leaves with Cl ligands, and the rest of the reagent stays", "what_changes": "the surface", "here": "bare rutile GeO₂(110)"}, {"series": "On the (110) face of a rutile dioxide, BCl₃ converts the oxide: a metal atom leaves with Cl ligands, and the rest of the reagent stays", "what_changes": "the compound", "here": "GeO₂"}, {"series": "On bare rutile GeO₂(110), a reagent converts the oxide: one Ge atom leaves with Cl ligands, and the rest of the reagent stays", "what_changes": "the reagent", "here": "BCl₃"}, {"series": "On bare rutile GeO₂(110), MCl₃ converts the oxide: one Ge atom leaves with Cl ligands, and the rest of the reagent stays", "what_changes": "the central atom M", "here": "B"}], "method": {"slab": "The slab was cut from the bulk crystal, with 4 trilayers, of which the lowest 2 are held. Its back is bare and relaxed. For this record DFT relaxed all but the 96 held atoms of the slab's 192 (Ge₆₄O₁₂₈), in a periodic cell of 13.05 by 12.44 Å at 118° (1.43 nm²) that is 32.5 Å high.", "dft": "Plane-wave PAW DFT in our DFT code, with a cutoff of 570 eV (around which the plane waves fade out), the Γ point alone, Gaussian smearing of 0.02 eV and a dipole correction. Each gas is one molecule in a box, at the same cutoff. Structures were converged on r²SCAN+rVV10's own forces, to 0.03 eV/Å unless a doubt says otherwise, by our optimiser, in which a learned potential only chooses the next point. Each energy is then a single point with a search for lower electronic states, magnetic ones included. The values in HSE06-D3(BJ), rev-vdW-DF2, RPBE and ωB97M-V are such single points on r²SCAN+rVV10's structures, and not those methods' own minima or saddles. RPBE has no dispersion term, so can put a state that dispersion binds, as it does a large adsorbed molecule, far too high.", "search": "Each changed surface was searched with the potential PET-MAD-S 1.6, learned from r²SCAN without spin, with D3(BJ) added, in 576 relaxations from random starts, short hot dynamics, ligands placed anew and hops of anions. Only forms in which every ligand is whole and bonded to some metal atom or the new centre, and no other metal atom has moved by over 1.6 Å, were counted. Those counts include a deeper search, from new starts and with more moves of anions, for the surface with 2 B in place of its Ge atom, and 2 Cl adsorbed. Molecules' shapes and spins were searched with the learned potential OrbMol-v2. DFT relaxed the lowest one or few of each, and its own lowest is given. A lower form may exist."}, "known_errors": ["This sort of step hasn't been checked against measurements on surfaces.", "A search with twice the effort and another seed led DFT to a form of one of the changed surfaces over 0.1 eV lower in 11 of 46 repeated cases (by up to 1.33 eV). Those repeats were made without any deeper search. On halides, slabs with 1.5 to 2.1 times the atoms changed 12 cases' energies by 0.076 eV on average (2.1% of their mean size), and by at most 0.22. VASP, on the same structures and where it found the same total moments, changed 26 cases' energies by 0.035 eV on average (1.3% of their mean size), and by at most 0.18. A finer k-mesh changed 24 cases' energies by 0.007 eV on average (0.2% of their mean size), and by at most 0.08.", "With two or more ligands on the atom, one search alone can miss a far lower form. ", "Molecules and crystals passed our check of the changes between like cases, against measured or tabulated enthalpies, which include the vibrations that these energies lack. r²SCAN+rVV10's mean errors, with their shares of the enthalpies' mean size, were 0.17 eV (5%) for 19 sublimations of halides, 0.10 eV (9%) for 13 gaseous dimers and adducts, 0.31 eV (33%) for 9 gas reactions that each exchange two to four F for Cl (half of it from InF₃ alone) and 0.33 eV (35%) for 4 reactions that form gaseous acetylacetonates. In the first two groups its values mostly lie above the enthalpies. On r²SCAN+rVV10's structures the four shares were 4, 8, 50 and 52% in HSE06-D3(BJ); 11, 10, 39 and 46% in rev-vdW-DF2; 43, 42, 41 and 53% in RPBE; 4, 5, 35 and 24% in ωB97M-V.", "Energies are electronic ones, extrapolated to no smearing, with no zero-point, thermal or entropy terms and no spin–orbit coupling. They hold for this slab and coverage, and the slab's size wasn't varied for this case.", "These are differences between minima. No barrier was calculated, nor any decomposition of the ligands, and each gas is the one written molecule, though some would condense or form larger ones.", "A conversion counts from the free reagent and the bare surface, so it includes the binding of all that stays. The merely adsorbed reagent may lie far lower, so a negative value doesn't show that the oxide is etched."], "doubts": ["Binding on this face changes with the number of layers. On the bare slab, split water is bound about 0.1 eV (7%) more weakly than with five or six."], "values": [{"quantity": "energy of the conversion", "definition": "[the starting surface] + 2 BCl₃ → [the surface with 2 B in place of its Ge atom, and 2 Cl adsorbed] + GeCl₄", "eV": {"r²SCAN+rVV10": -2.78, "HSE06-D3(BJ)": -2.82, "rev-vdW-DF2": -2.8, "RPBE": -1.97, "ωB97M-V": -3.02}, "agreement": "The 4 methods with dispersion agree on the sign, and span 0.24 eV, or 9% of r²SCAN+rVV10's value. RPBE, without dispersion, has the same sign as r²SCAN+rVV10."}], "states": {"about": "All of these are r²SCAN+rVV10's, unless a key names another method. An atom's number is its place in the cell, and a bonded neighbour is any atom within about 1.3 times the sum of the covalent radii. A slab's gap and edges are those of the whole thin slab at its k-points, surface states and underside included, so they aren't the material's own. Where a molecule has no bound empty level, its LUMO is a state of its box. The dipole is the whole cell's, and is positive where its positive end is on top. Numbers differ from state to state. Positions are those of the reacting atom, its ligands and their bonded neighbours, or of the atoms around a vacancy, with the vacuum along +z.", "each": [{"state": "the starting surface", "formula": "Ge₆₄O₁₂₈", "bonded_neighbours_Å": {"Ge154": "O138 1.79, O175 1.87, O170 1.87, O178 1.87, O183 1.87"}, "bonds_that_tie_it_to_the_surface_Å": {"Ge154": [1.79, 1.87, 1.87, 1.87, 1.87]}, "bader_charges_e": {"Ge154": 2.53}, "gap_eV": {"r²SCAN+rVV10": 2.3, "HSE06-D3(BJ)": 3.5}, "band_edges_from_the_vacuum_eV": {"r²SCAN+rVV10": {"highest_filled": -8.28, "lowest_empty": -5.98}, "HSE06-D3(BJ)": {"highest_filled": -9.14, "lowest_empty": -5.64}}, "dipole_e_Å": 0.0, "positions_Å": "O138 6.08 6.84 14.67; Ge154 6.08 6.84 16.47; O170 6.79 8.54 16.76; O175 4.27 7.17 16.76; O178 7.89 6.50 16.76; O183 5.37 5.14 16.76"}, {"state": "BCl₃", "formula": "BCl₃", "bonded_neighbours_Å": {"B1": "Cl4 1.74, Cl3 1.74, Cl2 1.74"}, "bader_charges_e": {"B1": 2.12, "Cl4": -0.71}}, {"state": "the surface with 2 B in place of its Ge atom, and 2 Cl adsorbed", "formula": "B₂Ge₆₃O₁₂₈Cl₂", "other_starts_relaxed_by_dft_lie_higher_by_eV": [0.01, 0.07, 0.08, 0.1], "bonded_neighbours_Å": {"B192": "O138 1.45, O177 1.49, O182 1.52, O146 1.58", "B193": "O184 1.40, O174 1.41, Cl194 1.72"}, "bonds_that_tie_it_to_the_surface_Å": {"B192": [1.45, 1.49, 1.52, 1.58], "B193": [1.4, 1.41]}, "ligands'_bonds_to_metal_atoms_Å": ["Cl: Cl194–B193 1.72", "Cl: Cl195–Ge159 2.16"], "bader_charges_e": {"B192": 2.42, "B193": 2.33, "Cl194": -0.71, "Cl195": -0.53, "sum over the ligands": -1.24}, "gap_eV": {"r²SCAN+rVV10": 1.98, "HSE06-D3(BJ)": 3.04}, "band_edges_from_the_vacuum_eV": {"r²SCAN+rVV10": {"highest_filled": -7.99, "lowest_empty": -6.01}, "HSE06-D3(BJ)": {"highest_filled": -8.72, "lowest_empty": -5.68}}, "dipole_e_Å": -0.09, "positions_Å": "O138 6.17 6.67 14.74; O146 7.36 4.45 15.40; Ge159 0.53 10.98 16.83; O174 4.13 7.19 17.02; O177 7.79 6.40 16.56; O182 5.50 5.18 16.57; O184 4.63 9.22 17.93; B192 6.65 5.80 15.80; B193 4.88 7.84 18.02; Cl194 5.68 7.04 19.31; Cl195 0.56 11.05 18.99"}, {"state": "GeCl₄", "formula": "GeCl₄", "bonded_neighbours_Å": {"Ge1": "Cl5 2.11, Cl3 2.11, Cl4 2.11, Cl2 2.11"}, "bader_charges_e": {"Ge1": 1.98, "Cl2": -0.49, "Cl3": -0.49, "Cl4": -0.49, "Cl5": -0.49}, "homo_lumo_gap_eV": {"r²SCAN+rVV10": 5.29, "HSE06-D3(BJ)": 6.33}, "positions_Å": "Ge1 7.71 7.40 7.69; Cl2 6.31 6.51 6.38; Cl3 7.38 9.49 7.76; Cl4 7.47 6.59 9.63; Cl5 9.67 7.02 6.99"}]}, "run_times": ["r²SCAN+rVV10 relaxation in our DFT code, with the learned potential PET-MAD choosing the steps, 6 runs (192 to 195 atoms): 78 to 370 s each on 16 vCPUs (AMD EPYC, Intel Xeon).", "r²SCAN+rVV10 single point in our DFT code, with a search for lower electronic states, 6 runs (192 to 195 atoms): 128 to 414 s each on 16 vCPUs (AMD EPYC, AMD EPYC 9755, Intel Xeon).", "search for low forms with the learned potential PET-MAD and D3(BJ), 5 runs (192 to 195 atoms): 4,042 to 8,402 s each on 16 vCPUs (AMD EPYC).", "rev-vdW-DF2 single point in our DFT code, with a search for lower electronic states, 2 runs (192 to 195 atoms): 84 to 152 s each on 16 vCPUs (AMD EPYC, AMD EPYC 9755).", "RPBE single point in our DFT code, with a search for lower electronic states, 2 runs (192 to 195 atoms): 93 to 113 s each on 16 vCPUs (AMD EPYC, AMD EPYC 9755).", "HSE06-D3(BJ) single point in our DFT code, with a search for lower electronic states, 2 runs (192 to 195 atoms): 20 to 24 s each on one H100.", "ωB97M-V single point in our DFT code, with a search for lower electronic states, 2 runs (192 to 195 atoms): 46 to 62 s each on one H100.", "search for a molecule's low forms with the learned potential OrbMol-v2, 2 runs (4 to 5 atoms): 9 to 10 s each on 8 vCPUs (AMD EPYC).", "r²SCAN+rVV10 relaxation of a molecule in our DFT code, with the learned potential OrbMol-v2 choosing the steps, 2 runs (4 to 5 atoms): 14 to 15 s each on 16 vCPUs (AMD EPYC).", "r²SCAN+rVV10 single point of a molecule in our DFT code, with a search for lower electronic states, 2 runs (4 to 5 atoms): 31 to 34 s each on 8 vCPUs (AMD EPYC).", "rev-vdW-DF2 single point of a molecule in our DFT code, with a search for lower electronic states, 2 runs (4 to 5 atoms): 20 to 21 s each on 8 vCPUs (AMD EPYC).", "RPBE single point of a molecule in our DFT code, with a search for lower electronic states, 2 runs (4 to 5 atoms): 11 to 15 s each on 8 vCPUs (AMD EPYC).", "HSE06-D3(BJ) single point of a molecule in our DFT code, with a search for lower electronic states (4 atoms): 23 s on 8 vCPUs (AMD EPYC).", "ωB97M-V single point of a molecule in our DFT code, with a search for lower electronic states (4 atoms): 93 s on 8 vCPUs (AMD EPYC).", "HSE06-D3(BJ) single point of a molecule in our DFT code, with a search for lower electronic states (5 atoms): 8 s on one H200.", "ωB97M-V single point of a molecule in our DFT code, with a search for lower electronic states (5 atoms): 21 s on one H200."]}